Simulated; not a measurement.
{"formula": "MgScGaO4", "space_group": "Imma", "property": "point defect", "of": {"defect": "F on O's site", "site": ["O", "8h", 0, 0.007, 0.2468]}, "method": {"name": "r²SCAN supercell at one k-point, searched from several starting structures in PBEsol, corrected for its size, and set against HSE06's band edges", "program": "VASP 6.6.1, with our DFT code for the band edges and the permittivity, and pydefect 0.10.1 for the correction"}, "notes": ["Charges from +1 to −1 were calculated, in a supercell of 84 atoms whose images lie 10.3 Å apart. There, at one mean-value k-point, away from Γ, VASP relaxed twelve defect structures with PBEsol, and then, with r²SCAN, the best at each charge that the defect held. A relaxation stops, often at its first step in the second functional, once it is predicted to gain under 4 meV more in the first or 8 meV in the second, and that gain is counted. One that runs out of steps may have up to 50 meV left. The size correction (after Kumagai and Oba) uses a static permittivity of 11.2 to 12.2 by axis. Of two sites it is on the one that is lowest at a charge of +1, by 0.28 eV in PBEsol. Its other charges were started only there, and on another site its levels may differ.", "The remaining notes are on the crystal's structure and ground state.", "The gap in r²SCAN is typically 20 to 30% too narrow, by our tests."], "caution": "Some of these results are doubtful; see the notes after them.", "values": {"host_band_gap_eV": 4.78, "stable_charges": [1, 0], "further_charges_may_be_stable": true, "transition_levels": [{"charges": "+1/0", "above_valence_band_eV": null, "below_conduction_band_eV": null}], "formation_energy_with_fermi_level_at_valence_band_top_eV": {"+1": -2.66, "0": null, "-1": 6.65}, "formation_energy_with_fermi_level_in_mid_gap_eV": -0.27, "growth_for_these_energies": {"favours_the_defect": "most", "chemical_potentials_from_elements_at_0_K_eV": {"F": -4.58, "O": -3.6}, "in_equilibrium_with": ["the phases into which the crystal would decompose, in its place", "elemental Ga", "solid MgO from the Materials Project", "solid MgGa₂O₄ from OQMD", "solid MgF₂ from the Materials Project"]}, "unpaired_electrons": {"+1": 0, "0": 1}}, "structure": {"cell": {"a": 5.943, "b": 6.068, "c": 8.454}, "sites": [["Mg", "4c", 0.25, 0.25, 0.25], ["Sc", "4a", 0, 0, 0], ["Ga", "4e", 0, 0.25, 0.6293], ["O", "8h", 0, 0.007, 0.2468], ["O", "8i", 0.2435, 0.25, 0.0031]], "relaxed_in": "r²SCAN", "starting_structure": "a calculated one from the Alexandria database"}, "ground_state": {"method": "r²SCAN", "program": "our DFT code", "energy_above_hull_meV_per_atom": 36, "magnetic_order": "none"}, "notes_on_the_results": {"notes": ["Aligned by the mean electrostatic potential, HSE06's valence-band top lies 0.77 eV below r²SCAN's, and its conduction-band bottom 0.38 eV above r²SCAN's, whose gap is 3.63 eV with the supercell's settings. Unless it is said below, a deep level stays put while those edges move, so its depth changes by that edge's shift.", "It isn't known whether the defect can turn negative.", "At a charge of +1, it has 1 Ga at 2.04 Å, 2 Mg at 2.23 Å and 1 Sc at 2.28 Å, where O had 1 Ga at 1.88 Å, 2 Mg at 2.09 Å and 1 Sc at 2.09 Å. At a charge of 0 the defect has the localised electron. 47% of its orbital is on one Ga, with 30% in all on three O nearby. The Ga's 3 bonds to O, of 1.83 Å, lengthen by 0.11 Å, and its bond to F, of 2.04 Å, lengthens by 0.45 Å.", "At a charge of −1 it or the atoms near it can rearrange, but the best such structure that was found misses being stable by 0.39 eV where it comes nearest: it has 2 Mg at 1.90 Å and 1 Sc at 2.05 Å, where O had 1 Ga at 1.88 Å, 2 Mg at 2.09 Å and 1 Sc at 2.09 Å (of which 1 Ga is now 2.50 Å away), and lies 0.6 Å off the site.", "These energies put the crystal 36 meV per atom above its competing phases of other formulas, so it is taken as level with them, which narrows the chemical potentials' range or fixes them.", "The following capture's numbers are only for information, and aren't settled, since the energy of one of its two charges isn't. At a charge of 0 the defect can capture a hole from the valence-band top, which frees 4.14 eV. The atoms then move, by 2.6 amu^½ Å in mass-weighted distance, and give 1.54 eV to phonons, so the emission peaks at 2.60 eV. Of that relaxation, 0.35 eV is the correction for the cell's size, mostly for the ions' polarisation beyond it. The motion and its forces are only those within the cell. By the forces that set off that motion, the phonons' mean energy is 63 meV, and so the Huang–Rhys factor is 24. That makes the band 0.74 eV wide at half its height in the cold, and 0.80 eV at 300 K. The two states' parabolas cross 1.1 eV up, which is the classical barrier to capture without light. Any error in HSE06's gap passes into these energies.", "At a charge of 0 the electron is loosely trapped. In our tests such ones came out up to 1.1 eV deeper than in HSE06, so that charge's energy and levels aren't settled.", "These numbers aren't settled, and are only for information. With the Fermi level at the valence-band top, the formation energy came out at 1.48 eV at a charge of 0. A localised carrier's energy is from an orbital of the distorted cell without it, and moves with its band edge from r²SCAN to HSE06. Counted from the valence-band top, the runs put the level (+1/0) at 4.14 eV.", "F₂ and O₂ are taken as no richer than at 1000 K and 1 bar, and all else is at 0 K. With the Fermi level less than 2.66 eV above the valence-band top its energy is below zero, so it would form until it had pushed the Fermi level back.", "Only the nearest neighbours are listed, so longer bonds may be left out. HSE06 often makes so wide a gap too narrow, by a few tenths of an eV or, in the widest, by over 2 eV, so levels may lie further from one edge or both than is given, and one just inside the true gap may be missed. The edges' error also passes into the formation energies of charged states, and of those with a shallow or localised carrier."], "on_the_method": {"known_error": "Twenty donors' levels were 0.15 eV from measured ones on average, but the seven deeper than 0.1 eV were 0.4 off and the worst 1.4; formation energies were 0.5 eV off for Schottky and Frenkel pairs, nearly all in halides, and a like calculation of neutral oxygen vacancies was 0.8 eV off."}}, "run_times": {"this_property": ["Our DFT code, r²SCAN single point (14 atoms, 4×4×4 k-mesh): 8 s on 4 vCPUs (Intel Xeon).", "Our DFT code, HSE06 single point with band energies (14 atoms, 45 k-points, bands at 2 k-points): 18 s on 16 vCPUs (AMD EPYC).", "Our DFT code, r²SCAN single point with band energies (14 atoms, 5×5×5 k-mesh, bands at 4 k-points): 10 s on 4 vCPUs (Intel Xeon).", "Our DFT code, r²SCAN DFPT Γ-point phonons, permittivity and Born charges with their ground state (14 atoms, 4×4×4 k-mesh, further k-points of its own for the field's response): 21 s on 16 vCPUs (AMD EPYC).", "pydefect, finite-size charge corrections, 15 runs: 1 to 3 s each on 4 vCPUs (AMD EPYC), summing to 28 s.", "Its runs, timed or not, include those on the perfect crystal, and any on an element, but not those behind its hull of competing phases."]}}